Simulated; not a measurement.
{"material": "amorphous SiO₂/largely crystalline HfO₂ with an oxide layer of 75% P and 25% Ba", "family": "dipole layers between amorphous silica and largely crystalline hafnia", "design": {"dopant": "P", "codopant": "Ba", "share": 25}, "added_cations_1e14_per_cm2": {"Ba": 1.81, "P": 5.44}, "method": "Learned potentials made this structure. NEP89 quenched the two films, and PET-MAD relaxed them, and then, with every mass set to 25 u, melted the middle of the stack at 5000 K, held it at 3200 K for 4.5 ps, cooled it to 1400 K in 9 ps and then to 100 K, and relaxed it. r²SCAN at 500 eV (PAW, Γ point, dipole correction) then relaxed it for up to 12 steps, towards 0.12 eV/Å. Atoms tagged 0 stayed where the potentials put them, and those tagged 2 moved as one body. The undoped stacks' and crystalline oxides' values were calculated beforehand in the DFT code, with the same PAW files. A threshold shift is the vacuum step of a blank, which is the same stack with a layer of HfO₂, less this stack's. In trials with P alone, no chain of bonds joined the silica to the hafnia in 3 of 16 cells. The shift of such a cell is that of two separate faces with the oxide between them, and not of a bonded gate stack.", "check_against_measurements": "This method missed its check: for six elements, differences between mean shifts were 0.32 V off, where 0.25 was allowed and predicting no change gives 0.44. That supports a large change's direction, and not its size. The other quantities are unchecked. No measured shift was compared for Ba. No measured shift was compared for P.", "limits": "There is no silicon channel, gate metal or fixed charge, and the layer was put at the interface by hand. The potentials have no explicit long-range electrostatics. PET-MAD's energies favour large dipoles more than r²SCAN's do, so it probably exaggerates differences between layers. The slab's free faces can set its gap. The melt's height is fixed by an assumed volume for each oxide, which the added thickness mostly repeats.", "note": "This is one small glass. Its step scatters from glass to glass by 0.6 to 1.2 V, depending on the layer, so only the mean of many is a prediction. A state's shares are as the DFT code divides it among the atoms, and another division would give other shares.", "zero_of_the_shifts": "The blank only adds HfO₂ to HfO₂, which should shift nothing, yet its vacuum step lies 0.26 ± 0.05 V from that of the stack with no layer, for an unknown cause. So the zero of these shifts is unsure by about that much, and those from the blank were mostly more negative than the measured ones.", "threshold_shift_of_all_cells_V": {"mean": -0.817, "standard_error": 0.097, "cells": 127, "mean_from_the_stack_with_no_layer": -0.553}, "r2SCAN": {"vacuum_step_hafnia_less_silica_eV": -1.19, "slab_gap_eV": 4.068, "highest_filled_state_shares": {"Si": 0.0, "O": 0.93, "Hf": 0.06, "Ba": 0.0, "P": 0.0}, "lowest_empty_state_shares": {"Si": 0.0, "O": 0.39, "Hf": 0.61, "Ba": 0.0, "P": 0.0}, "threshold_shift_V": -0.215, "largest_force_left_eV_per_angstrom": 0.473, "dopants": {"Ba": {"effective_coordination_number": 4.77, "oxygen_bond_angstrom": 2.676, "share_of_its_oxygens_on_Si": 0.18, "share_of_its_oxygens_on_Hf": 0.45}, "P": {"effective_coordination_number": 3.91, "oxygen_bond_angstrom": 1.535, "share_of_its_oxygens_on_Si": 0.04, "share_of_its_oxygens_on_Hf": 0.74}}, "Si_O_Si_bridges": 48, "oxygens_on_one_Si": 1, "O_O_bonds": 0}, "structure_from_the_learned_potentials": {"cell_angstrom": [10.5, 10.5, 30.0], "elements": "Si O Si O O Si Si O Si O O O O Si O Si O O O O Si O Si O O Si Si Si O O O O Si O O Si O O O Si O O O Si O Si O O O O O O O Si Si O O O O O O O Si Si Si O Si O O Si O O O Hf O O O Hf Hf O Hf O O O O O O O O O O Hf O O O Hf O O O Hf O O O O O Hf O O O Hf O Hf O Hf Hf O Hf O O O O O Hf Hf O Hf Hf O O O Hf O Hf Hf O O Hf O O O Hf O Hf Hf O O O O O O Ba O P P O O P O O O O P P O O Ba O P O", "tags": "0000110001101111111110100001111010101101010011010100110011100000000011001221112122121221222111111121221122212212212212111222111122122112212221111111111111111111111111111", "positions_angstrom": [[4.75, 7.036, 8.56], [2.42, 5.132, 5.814], [0.911, 1.338, 6.079], [9.968, 1.146, 5.31], [8.313, 0.656, 11.956], [7.331, 5.628, 9.208], [4.015, 5.354, 6.192], [6.361, 6.863, 8.77], [9.177, 10.267, 5.743], [10.288, 8.067, 9.86], [5.645, 0.579, 11.751], [8.077, 5.046, 7.912], [1.96, 3.812, 12.393], [4.242, 0.653, 10.931], [6.367, 4.603, 10.055], [0.179, 8.171, 11.463], [3.107, 4.425, 10.153], [9.61, 7.162, 12.234], [4.537, 0.769, 9.337], [2.162, 8.818, 9.181], [1.746, 4.682, 9.302], [4.184, 5.686, 7.8], [2.937, 8.427, 10.548], [8.884, 2.545, 8.025], [4.571, 6.675, 5.404], [6.017, 2.934, 6.167], [1.333, 4.062, 6.408], [6.994, 1.333, 11.309], [1.78, 7.774, 11.517], [10.346, 7.522, 16.416], [3.471, 9.782, 11.25], [9.097, 10.41, 7.383], [0.482, 3.565, 11.736], [2.568, 8.235, 5.423], [3.483, 2.014, 11.374], [8.727, 3.839, 7.051], [10.486, 9.732, 11.903], [7.041, 1.292, 9.685], [7.56, 3.459, 5.962], [8.846, 5.776, 11.815], [10.188, 4.301, 6.414], [4.762, 4.237, 12.147], [1.618, 2.688, 5.573], [0.97, 7.788, 8.776], [1.427, 6.234, 8.984], [9.857, 0.633, 11.407], [4.386, 8.223, 7.5], [0.04, 2.009, 11.99], [6.209, 0.022, 7.418], [9.838, 0.737, 9.808], [0.701, 8.116, 7.241], [10.209, 9.089, 5.222], [0.553, 3.972, 10.171], [3.357, 3.629, 11.545], [6.171, 10.5, 5.788], [0.667, 1.459, 7.678], [8.556, 5.935, 10.234], [7.342, 5.367, 12.425], [4.116, 7.402, 10.038], [5.818, 1.536, 5.327], [7.659, 10.104, 5.213], [1.819, 3.884, 7.929], [4.148, 8.184, 5.877], [5.887, 1.155, 8.528], [1.2, 8.951, 5.937], [4.926, 4.071, 5.774], [9.696, 1.158, 8.269], [5.078, 9.391, 5.287], [9.788, 4.52, 12.338], [6.317, 4.31, 11.65], [1.77, 10.483, 5.948], [5.759, 2.565, 7.737], [8.065, 2.435, 19.438], [4.309, 2.495, 24.363], [0.309, 9.499, 22.775], [6.772, 4.856, 20.999], [8.905, 0.838, 21.452], [8.779, 9.447, 20.853], [6.975, 7.745, 23.26], [1.342, 3.944, 17.809], [4.312, 5.994, 24.362], [3.166, 0.746, 24.785], [9.542, 4.631, 20.678], [5.608, 7.744, 24.732], [2.398, 7.614, 16.533], [0.311, 5.997, 22.774], [5.56, 9.498, 22.776], [1.837, 7.725, 21.174], [0.356, 4.245, 24.729], [8.085, 2.495, 22.971], [8.088, 5.995, 22.969], [6.084, 8.508, 19.374], [8.216, 7.947, 18.555], [6.555, 0.918, 15.049], [9.755, 7.274, 20.476], [8.139, 5.979, 20.021], [4.948, 1.864, 20.205], [2.367, 0.66, 21.166], [8.416, 4.245, 24.782], [4.87, 5.746, 20.766], [5.557, 2.496, 22.776], [3.168, 7.746, 24.784], [4.095, 4.147, 21.4], [7.197, 7.753, 21.03], [0.306, 2.494, 22.772], [9.561, 2.494, 24.359], [3.165, 4.246, 24.787], [6.441, 2.902, 17.765], [5.607, 4.244, 24.732], [9.564, 9.494, 24.363], [10.254, 9.765, 19.713], [9.56, 5.994, 24.36], [0.359, 0.746, 24.732], [0.946, 5.925, 20.59], [1.724, 4.245, 23.259], [2.838, 9.496, 22.972], [3.44, 9.388, 17.184], [5.56, 5.995, 22.775], [0.28, 2.173, 19.286], [7.066, 10.2, 19.921], [1.535, 3.996, 21.132], [8.418, 0.747, 24.787], [4.311, 9.496, 24.361], [6.974, 0.745, 23.261], [3.022, 5.756, 19.567], [2.97, 9.27, 20.479], [10.283, 8.251, 18.469], [2.685, 2.124, 18.754], [2.835, 2.496, 22.974], [2.838, 5.994, 22.972], [9.661, 2.586, 20.855], [5.608, 0.747, 24.734], [1.724, 0.745, 23.257], [2.364, 5.672, 17.641], [8.829, 2.816, 17.005], [8.086, 9.496, 22.978], [1.726, 7.745, 23.258], [6.015, 6.242, 18.92], [8.417, 7.742, 24.786], [0.358, 7.747, 24.73], [6.974, 4.245, 23.258], [2.118, 9.044, 18.704], [6.017, 1.155, 18.82], [3.194, 2.528, 20.749], [10.188, 9.98, 17.114], [6.994, 2.848, 11.923], [6.601, 6.395, 16.381], [4.359, 5.441, 17.132], [0.922, 1.739, 16.918], [1.076, 7.793, 14.247], [8.588, 2.525, 14.604], [1.993, 10.26, 16.064], [0.572, 0.323, 16.215], [1.13, 7.169, 15.579], [10.356, 0.692, 14.947], [0.741, 6.436, 18.635], [1.314, 2.493, 18.214], [8.138, 4.77, 18.362], [4.939, 9.499, 15.56], [6.737, 10.188, 17.23], [1.359, 5.65, 15.738], [5.511, 6.398, 17.389], [5.746, 0.196, 16.094], [4.919, 7.848, 17.622], [4.556, 7.887, 20.609], [8.104, 8.468, 15.674], [4.538, 9.922, 19.045], [7.908, 3.282, 18.101], [4.694, 0.945, 16.987]]}, "structure_after_r2SCAN": {"cell_angstrom": [10.5, 10.5, 30.0], "elements": "Si O Si O O Si Si O Si O O O O Si O Si O O O O Si O Si O O Si Si Si O O O O Si O O Si O O O Si O O O Si O Si O O O O O O O Si Si O O O O O O O Si Si Si O Si O O Si O O O Hf O O O Hf Hf O Hf O O O O O O O O O O Hf O O O Hf O O O Hf O O O O O Hf O O O Hf O Hf O Hf Hf O Hf O O O O O Hf Hf O Hf Hf O O O Hf O Hf Hf O O Hf O O O Hf O Hf Hf O O O O O O Ba O P P O O P O O O O P P O O Ba O P O", "tags": "0000110001101111111110100001111010101101010011010100110011100000000011001221112122121221222111111121221122212212212212111222111122122112212221111111111111111111111111111", "positions_angstrom": [[4.75, 7.036, 8.56], [2.42, 5.132, 5.814], [0.911, 1.338, 6.079], [9.968, 1.146, 5.31], [8.309, 0.677, 11.942], [7.318, 5.63, 9.19], [4.015, 5.354, 6.192], [6.361, 6.863, 8.77], [9.177, 10.267, 5.743], [10.428, 8.022, 10.012], [5.665, 0.538, 11.71], [8.077, 5.046, 7.912], [1.946, 3.849, 12.383], [4.238, 0.666, 10.93], [6.313, 4.624, 10.001], [0.307, 8.168, 11.738], [3.106, 4.422, 10.142], [9.514, 7.165, 12.25], [4.535, 0.803, 9.336], [2.204, 8.806, 9.132], [1.758, 4.712, 9.285], [4.184, 5.686, 7.8], [2.963, 8.431, 10.508], [8.884, 2.545, 8.025], [4.571, 6.675, 5.404], [6.017, 2.934, 6.167], [1.333, 4.062, 6.408], [6.996, 1.312, 11.256], [1.908, 7.71, 11.5], [10.107, 8.272, 15.728], [3.459, 9.8, 11.22], [9.097, 10.41, 7.383], [0.472, 3.608, 11.71], [2.568, 8.235, 5.423], [3.501, 2.033, 11.385], [8.727, 3.839, 7.051], [10.537, 9.798, 11.871], [7.068, 1.253, 9.642], [7.56, 3.459, 5.962], [8.812, 5.794, 11.79], [10.188, 4.301, 6.414], [4.74, 4.273, 12.138], [1.618, 2.688, 5.573], [0.97, 7.788, 8.776], [1.48, 6.241, 8.89], [9.868, 0.661, 11.397], [4.386, 8.223, 7.5], [0.049, 2.058, 11.904], [6.209, 0.022, 7.418], [9.814, 0.746, 9.796], [0.701, 8.116, 7.241], [10.209, 9.089, 5.222], [0.541, 4.069, 10.163], [3.343, 3.643, 11.544], [6.171, 10.5, 5.788], [0.667, 1.459, 7.678], [8.532, 5.926, 10.214], [7.302, 5.343, 12.393], [4.166, 7.418, 10.034], [5.818, 1.536, 5.327], [7.659, 10.104, 5.213], [1.819, 3.884, 7.929], [4.148, 8.184, 5.877], [5.887, 1.155, 8.528], [1.2, 8.951, 5.937], [4.926, 4.071, 5.774], [9.696, 1.158, 8.269], [5.078, 9.391, 5.287], [9.755, 4.535, 12.315], [6.265, 4.323, 11.583], [1.77, 10.483, 5.948], [5.759, 2.565, 7.737], [7.64, 3.014, 18.959], [3.894, 3.03, 23.817], [-0.107, 10.034, 22.229], [6.333, 5.37, 20.478], [8.522, 1.374, 20.896], [8.41, 9.994, 20.32], [6.56, 8.28, 22.715], [0.913, 4.51, 17.267], [3.896, 6.529, 23.816], [2.75, 1.281, 24.239], [9.126, 5.152, 20.166], [5.192, 8.279, 24.187], [2.139, 8.145, 15.862], [-0.104, 6.532, 22.229], [5.144, 10.033, 22.231], [1.428, 8.242, 20.619], [-0.059, 4.78, 24.184], [7.67, 3.03, 22.426], [7.672, 6.531, 22.424], [5.669, 9.049, 18.897], [7.868, 8.603, 17.997], [5.823, 1.807, 14.39], [9.351, 7.758, 19.916], [7.725, 6.493, 19.554], [4.56, 2.485, 19.582], [2.004, 1.193, 20.614], [8.0, 4.781, 24.237], [4.432, 6.26, 20.246], [5.141, 3.032, 22.23], [2.752, 8.281, 24.238], [3.651, 4.694, 20.926], [6.818, 8.306, 20.503], [-0.11, 3.029, 22.226], [9.145, 3.029, 23.814], [2.749, 4.781, 24.242], [6.132, 3.458, 17.168], [5.191, 4.779, 24.186], [9.148, 10.03, 23.817], [10.0, 10.212, 19.31], [9.145, 6.529, 23.814], [-0.056, 1.282, 24.186], [0.522, 6.457, 20.031], [1.308, 4.781, 22.713], [2.422, 10.031, 22.427], [3.132, 9.969, 16.621], [5.144, 6.53, 22.229], [-0.135, 2.687, 18.718], [6.693, 10.751, 19.33], [1.099, 4.505, 20.563], [8.002, 1.282, 24.241], [3.896, 10.031, 23.816], [6.558, 1.281, 22.716], [2.624, 6.248, 19.008], [2.54, 9.791, 19.922], [9.921, 8.829, 17.926], [2.269, 2.688, 18.208], [2.419, 3.031, 22.428], [2.423, 6.53, 22.427], [9.297, 3.123, 20.322], [5.192, 1.282, 24.188], [1.308, 1.28, 22.712], [1.985, 6.207, 17.09], [8.593, 3.421, 16.633], [7.67, 10.031, 22.433], [1.31, 8.28, 22.713], [5.625, 6.81, 18.406], [8.001, 8.278, 24.241], [-0.057, 8.282, 24.185], [6.558, 4.78, 22.713], [1.797, 9.531, 18.11], [5.658, 1.721, 18.252], [2.806, 3.069, 20.207], [9.85, 10.612, 16.766], [6.946, 2.854, 11.784], [6.269, 6.918, 15.88], [3.995, 6.023, 16.596], [0.568, 2.307, 16.34], [0.889, 8.248, 13.579], [8.178, 2.973, 14.288], [1.601, 10.771, 15.564], [0.196, 0.849, 15.75], [0.856, 7.734, 14.981], [9.92, 1.085, 14.496], [0.394, 7.028, 18.05], [0.903, 3.053, 17.664], [7.723, 5.353, 17.876], [4.594, 10.13, 14.984], [6.443, 11.035, 16.462], [0.951, 6.222, 15.187], [5.163, 6.951, 16.865], [5.285, 0.926, 15.46], [4.637, 8.436, 17.051], [4.126, 8.414, 20.086], [7.641, 9.028, 15.186], [4.185, 10.471, 18.509], [7.557, 3.857, 17.62], [4.23, 1.494, 16.482]]}, "run_times": ["melt and quench of 2 cells with the learned potential PET-MAD, 64 runs (169 atoms): 2,009 to 7,471 s each on 4 vCPUs (AMD EPYC, Intel Xeon).", "r²SCAN relaxation, 128 runs (169 atoms): 152 to 1,384 s each on 16 vCPUs (AMD EPYC, Intel Xeon).", "HSE06 single point, 4 runs (169 atoms): 619 to 763 s each on 16 vCPUs (AMD EPYC)."]}